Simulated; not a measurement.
{"formula": "Cs2LiScCl6", "space_group": "R-3m", "property": "point defect", "of": {"defect": "Gd on Li's site"}, "method": {"name": "r²SCAN+rVV10 supercell at one k-point, searched from several starting structures in PBEsol, relaxed in VASP, given its energies by single points in our DFT code, corrected for its size, and set against HSE06's band edges, with the 4f electrons of Gd held in the core, as many as Gd³⁺ has, but only in VASP", "program": "VASP 6.6.1 for the supercells' structures, with our DFT code for their energies, our DFT code for the band edges and the permittivity, and pydefect 0.10.1 for the correction", "known_error": "This sort of defect wasn't checked systematically, but donors' levels deeper than 0.1 eV were 0.4 eV from measured ones on average, and anion vacancies' 0.6 eV; any level at which the 4f shell of Gd gains or loses an electron is missing, and so is any charge that needs one; formation energies were 0.5 eV off for Schottky and Frenkel pairs, nearly all in halides, and a like calculation of neutral oxygen vacancies was 0.8 eV off. All those tests but the oxygen vacancies' had VASP's energies for the supercells, and not our DFT code's. The cells weren't relaxed again in our DFT code, which would usually change the energies only slightly. A capture's relaxation and emission peak are more sensitive to that."}, "notes": ["Charges from +2 to 0 were calculated, in a supercell of 60 atoms whose images lie 12.5 Å apart. There, at one mean-value k-point, away from Γ, VASP relaxed ten defect structures with PBEsol, and then, with r²SCAN+rVV10, the best at each charge that the defect held. A relaxation stops, often at its first step in the second functional, once it is predicted to gain under 4 meV more in the first or 8 meV in the second, and that gain is counted. One that runs out of steps may have up to 50 meV left. The size correction (after Kumagai and Oba) uses a static permittivity of 7.4 to 8.5 by axis.", "Each charge's spin was chosen at a k-point that splits degenerate levels, and in PBEsol unless another came close there, so a higher one may be the true one. Only the nearest neighbours are listed, so longer bonds may be left out. HSE06 often makes so wide a gap too narrow, by a few tenths of an eV or, in the widest, by over 2 eV, so levels may lie further from one edge or both than is given, and one just inside the true gap may be missed. The edges' error also passes into the formation energies of charged states, and of those with a shallow or localised carrier.", "The remaining notes are on the crystal's structure and ground state.", "The gap of a halide in r²SCAN+rVV10 is typically 25 to 35% too narrow, by our tests."], "structure": {"cell": {"a": 7.224, "c": 35.647}, "sites": [["Cs", "6c", 0, 0, 0.1261], ["Cs", "6c", 0, 0, 0.2893], ["Li", "6c", 0, 0, 0.4109], ["Sc", "3a", 0, 0, 0], ["Sc", "3b", 0, 0, 0.5], ["Cl", "18h", 0.1588, 0.8412, 0.4583], ["Cl", "18h", 0.1627, 0.8373, 0.0401]], "relaxed_in": "r²SCAN+rVV10", "starting_structure": "a measured one from the Crystallography Open Database"}, "values": {"host_band_gap_eV": 5.41, "stable_charges": [2, 1, 0], "further_charges_may_be_stable": true, "transition_levels": [{"charges": "+2/+1", "above_valence_band_eV": 3.53, "below_conduction_band_eV": 1.88}, {"charges": "+1/0", "above_valence_band_eV": 4.63, "below_conduction_band_eV": 0.79}], "formation_energy_with_fermi_level_at_valence_band_top_eV": {"+2": -7.59, "+1": -4.06, "0": 0.57}, "formation_energy_with_fermi_level_in_mid_gap_eV": -2.17, "growth_for_these_energies": {"favours_the_defect": "most", "chemical_potentials_from_elements_at_0_K_eV": {"Gd": -0.45, "Li": -0.91}, "in_equilibrium_with": ["elemental Sc", "solid Cs₃Sc₂Cl₉ from the Materials Project", "solid Cs₂LiGdCl₆ from the Materials Project"]}, "unpaired_electrons_outside_4f_shells": {"+2": 0, "+1": 1, "0": null}, "capture_of_a_carrier": {"charge_before": 1, "captures": "hole", "zero_phonon_line_eV": 3.53, "relaxation_energy_eV": null, "mean_phonon_energy_meV": null, "huang_rhys_factor": null, "classical_barrier_to_nonradiative_capture_eV": null, "emission_peak_if_radiative_eV": null, "emission_width_at_300_K_eV": null}}, "ground_state": {"method": "r²SCAN+rVV10", "program": "our DFT code", "energy_above_hull_meV_per_atom": 0, "magnetic_order": "none"}, "notes_on_the_results": {"notes": ["Aligned by the mean electrostatic potential, HSE06's valence-band top lies 0.57 eV below r²SCAN+rVV10's, and its conduction-band bottom 0.54 eV above r²SCAN+rVV10's, whose gap is 4.31 eV with the supercell's settings. Unless it is said below, a deep level stays put while those edges move, so its depth changes by that edge's shift.", "The formation energies and levels are from single points in our DFT code with r²SCAN+rVV10, at the same k-point, on the structures that VASP relaxed: the perfect cell's and the defect's at charges of +2, +1 and 0. The elements' energies are our DFT code's too, as the chemical potentials are. The structures, the spins, the orbitals that decide which states count and the relaxation that follows a capture are VASP's. So are r²SCAN's own gap and band edges above, and the energy by which the perfect crystal traps a carrier, which therefore compares only roughly with the energies here. In our DFT code, Gd's seven 4f electrons are in the valence, with their spins parallel to any others.", "At a charge of +2, it has 6 Cl at 2.58 to 2.66 Å, where Li had 6 Cl at 2.52 to 2.61 Å. At a charge of +1, with one unpaired electron and 94% of the atoms' spin on one Sc and one Gd, it has 6 Cl at 2.65 Å and 1 Sc at 3.13 Å, where Li had 6 Cl at 2.52 to 2.61 Å and 1 Sc at 3.18 Å. At a charge of 0, with two unpaired electrons and 97% of the atoms' spin on four Sc and one Gd, it has 6 Cl at 2.65 Å and 1 Sc at 3.12 Å, where Li had 6 Cl at 2.52 to 2.61 Å and 1 Sc at 3.18 Å.", "At a charge of +1 the defect can capture a hole from the valence-band top, which frees 3.53 eV. The energy that the atoms then give to phonons is too sensitive to the small forces that were left on the initial structure, so it isn't given, and nor is what follows from it. Any error in HSE06's gap passes into these energies. Transitions within Gd's own d or f shells weren't calculated. The hole is taken from its band's edge, though by this method it first traps itself in this crystal, by 0.81 eV, which would lower the zero-phonon line by as much.", "The spin isn't settled, since with no unpaired electrons the charge of 0 lies only about 0.15 eV higher than with two. In VASP the 4f electrons of Gd are held in the core, so any band edge, level or trapping that they would bring is left out. No run was made at a negative charge, since the search stops where PBEsol shows no level of the defect's own for more electrons, so such a state isn't ruled out.", "Cl₂ is taken as no richer than at 1000 K and 1 bar, and all else is at 0 K. With the Fermi level less than 4.06 eV above the valence-band top its energy is below zero, so it would form until it had pushed the Fermi level back."]}, "run_times": {"this_property": ["Our DFT code, r²SCAN single point, 2 runs (20 atoms): 8 s (25 k-points) and 22 s (108 k-points) on 4 vCPUs (AMD EPYC).", "Our DFT code, r²SCAN single point with band energies (20 atoms, 25 k-points, bands at 26 k-points): 11 s on 16 vCPUs (AMD EPYC).", "Our DFT code, r²SCAN single point with band energies (20 atoms, 25 k-points, bands at 3 k-points): 10 s on 4 vCPUs (AMD EPYC).", "Our DFT code, HSE06 single point (20 atoms, 16 k-points): 31 s on 16 vCPUs (AMD EPYC).", "Our DFT code, r²SCAN single point with band energies (20 atoms, 32 k-points, bands at 4 k-points): 24 s on 4 vCPUs (Intel Xeon).", "Our DFT code, r²SCAN DFPT Γ-point phonons, permittivity and Born charges with their ground state (20 atoms, 25 k-points, further k-points of its own for the field's response): 31 s on 16 vCPUs (AMD EPYC).", "pydefect, finite-size charge corrections, 9 runs: 3 s each on 4 vCPUs (AMD EPYC), summing to 27 s.", "Our DFT code, r²SCAN+rVV10 single point, 4 runs (60 atoms, 1 k-point): from 55 s to 3.1 min (spin-polarised) on 4 vCPUs (Intel Xeon), summing to 9.5 min.", "Our DFT code, r²SCAN+rVV10 single point with band energies (20 atoms, 32 k-points, bands at 4 k-points): 27 s on 4 vCPUs (Intel Xeon).", "Its runs, timed or not, include those on the perfect crystal, and any on an element, but not those behind its hull of competing phases."]}}